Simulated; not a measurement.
{"formula": "Ba(BF4)(PF6)", "space_group": "P-62m", "property": "Seebeck coefficient against doping and temperature", "of": {"carriers": "electrons"}, "method": {"name": "Boltzmann equation at a constant relaxation time, on r²SCAN's bands with spin–orbit coupling", "program": "The DFT code and BoltzTraP2 26.3.1", "known_error": "In our only tests with gaps over 1 eV in r²SCAN, on three oxides and TiCoSb, whose gaps reach 2.2 eV, it fell short of all 14 measured coefficients, typically by a third. Our checks add no k-points between the lines that a note describes, so a value can occasionally be off by several times what they show, above all where many bands cross near an edge, as in a supercell."}, "notes": ["Each mass is that of one parabolic band with as many electrons and the same conductivity or Seebeck coefficient.", "The values without an axis are for grains of all orientations side by side.", "While one sign of carrier conducts, the coefficient depends on how the relaxation time changes with energy, and not on its length. The second set of values has scattering in proportion to the density of states, which in doped crystals missed measurements by more, nearly always falling short, and sometimes had the wrong sign.", "The highest power factor is sought among the dopings of 10¹⁷ to 10²¹ per cm³ that give the coefficient the carriers' own sign, and leave the Fermi level within 0.5 eV of the gap.", "Doping only moves the Fermi level in the static crystal's bands, which is crude at 10²¹ per cm³. Phonon drag and polarons are left out, and whether the crystal can be so doped or so heated isn't calculated.", "The remaining notes are on the crystal's structure and ground state.", "The gap of a halide in r²SCAN is typically 25 to 35% too narrow, by our tests."], "structure": {"cell": {"a": 10.407, "c": 6.171}, "sites": [["Ba", "1a", 0, 0, 0], ["Ba", "2d", "1/3", "2/3", 0.5], ["B", "3g", 0.2486, 0, 0.5], ["P", "3f", 0.5623, 0, 0], ["F", "3f", 0.4098, 0, 0], ["F", "3f", 0.7174, 0, 0], ["F", "6i", 0.1717, 0, 0.3148], ["F", "6k", 0.1264, 0.39, 0.5], ["F", "12l", 0.1276, 0.6276, 0.1861]], "relaxed_in": "r²SCAN", "starting_structure": "a calculated one from the Materials Project"}, "values": {"net_doping_per_cm3": [1e+18, 1e+19, 1e+20, 1e+21], "seebeck_coefficient_microvolt_per_K": {"300 K": [-438, -244, -86, -10], "600 K": [-527, -331, -149, -21], "900 K": [-578, -381, -191, -33]}, "seebeck_coefficient_with_scattering_by_density_of_states_microvolt_per_K": {"300 K": [-393, -203, -57, 6], "600 K": [-480, -284, -109, 4], "900 K": [-529, -332, -146, 1]}, "seebeck_coefficient_by_axis_microvolt_per_K": {"a": {"300 K": [-437, -244, -86, -1], "600 K": [-526, -330, -148, -6], "900 K": [-576, -378, -188, -19]}, "c": {"300 K": [-439, -245, -86, -22], "600 K": [-529, -332, -151, -39], "900 K": [-583, -385, -197, -51]}}, "conductivity_over_relaxation_time_1e18_per_ohm_m_s": {"300 K": [0.043, 0.43, 4.1, 30], "600 K": [0.041, 0.41, 4.0, 28], "900 K": [0.04, 0.39, 3.8, 26]}, "conductivity_over_relaxation_time_by_axis_1e18_per_ohm_m_s": {"a": {"300 K": [0.041, 0.41, 3.9, 26], "600 K": [0.039, 0.39, 3.8, 24], "900 K": [0.037, 0.37, 3.6, 22]}, "c": {"300 K": [0.047, 0.47, 4.6, 39], "600 K": [0.046, 0.46, 4.4, 37], "900 K": [0.044, 0.44, 4.3, 35]}}, "fermi_level_above_the_conduction_band_bottom_eV": {"300 K": [-0.07, 0.0, 0.11, 0.49], "600 K": [-0.19, -0.06, 0.09, 0.48], "900 K": [-0.33, -0.15, 0.06, 0.47]}, "conductivity_mass_in_electron_masses": {"300 K": [0.66, 0.66, 0.68, 0.93], "600 K": [0.68, 0.68, 0.7, 1.0], "900 K": [0.71, 0.71, 0.74, 1.1]}, "seebeck_mass_in_electron_masses": {"300 K": [0.65, 0.65, 0.65, null], "600 K": [0.65, 0.65, 0.65, 0.34], "900 K": [0.64, 0.64, 0.64, 0.37]}, "highest_power_factor_over_relaxation_time_1e10_W_per_m_K2_s": {"300 K": 3.3, "600 K": 9.0, "900 K": 15}, "doping_at_that_power_factor_per_cm3": {"300 K": 5e+19, "600 K": 1e+20, "900 K": 2e+20}, "seebeck_coefficient_at_that_power_factor_microvolt_per_K": {"300 K": -130, "600 K": -139, "900 K": -154}, "gap_of_these_bands_eV": 8.58}, "ground_state": {"method": "r²SCAN", "program": "dft", "energy_above_hull_meV_per_atom": 0, "magnetic_order": "none"}, "notes_on_the_results": {"notes": ["The bands have a gap of 8.58 eV, against a gap of 8.59 eV without spin–orbit coupling.", "Within 0.3 eV of their bottom, the conduction bands have minima at Γ (one valley).", "The sums count the calculated bands' states within 1.2 eV of the band edges, with BoltzTraP2's limit on the Fermi function's argument (fd._FD_XMAX) set to 60. For the second set, our script finds the mean squared velocity at each energy in bins of 0.005 meV, on up to eight randomly shifted k-meshes.", "BoltzTraP2 interpolated the bands from 100 k-points that symmetry leaves distinct, and misses further points near the edges by about 1 meV. The crystal's lattice planes lie up to 9.0 Å apart, so each k-point near a band edge was put on a line of 16 across the zone, at right angles to those planes. As a check, the sums were repeated with lines of half as many, with other random shifts. That changes the given tables of Seebeck coefficients and conductivities by 5% or less, with a coefficient's size taken as at least 86 μV/K and at most 500. Any that it changes by over 5%, or doesn't give, is null, as is an axis's coefficient wherever its conductivity is. So is any mass or power factor that rests on one, or itself changes by over 10%, or whose best doping isn't settled."]}, "run_times": {"this_property": ["r²SCAN+SOC single point with band energies, 2 runs (39 atoms, 36 k-points): 53 s (bands at 16 k-points) and 90 s (bands at 40 k-points) on 16 vCPUs (AMD EPYC).", "r²SCAN+SOC single point with band energies (39 atoms, 36 k-points, bands at 74 k-points): 19 min on 16 vCPUs (Intel Xeon).", "BoltzTraP2, band interpolation and Boltzmann transport, 2 runs (39 atoms, 70 bands): 50 s (50 irreducible k-points) and 58 s (100 irreducible k-points) on 4 vCPUs (AMD EPYC).", "BoltzTraP2, band interpolation and search for valleys (39 atoms, 70 bands, 32 irreducible k-points): 3 s on 4 vCPUs (Intel Xeon).", "Together these used 5.9 vCPU-hours."]}}